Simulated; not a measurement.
{"formula": "K4Mg3MnF12", "space_group": "Im-3m", "property": "Bader charges", "method": {"name": "r²SCAN+U (U = 1.7 eV on Mn), with Bader's analysis of the density", "program": "our DFT code", "known_error": "In our tests on over 100 crystals, our DFT code's and VASP's mean charges of an element differed by 0.01 e in the median, and by about 0.3 e at most, in perchlorates, where our DFT code's match a calculation with all the electrons."}, "notes": ["A Bader charge is not an oxidation state: in a salt it's usually smaller, and in an alloy it also counts how the atoms share the space.", "Our own script averages the atoms' charges, and gives any maximum of the density on a bond between two like atoms of a non-metal or metalloid to those atoms.", "The remaining notes are on the crystal's structure and ground state.", "In our tests on five chlorides and bromides, the gap in r²SCAN with a U was up to 1.5 eV too narrow. We have tested no fluoride, whose gap may be several eV too narrow.", "r²SCAN+U can choose the wrong magnetic order, or give one to a crystal that really has none."], "caution": "The crystal's structure or ground state is in some doubt; see the notes after the results.", "values": {"mean_charges_e": {"K": 0.89, "Mg": 1.79, "Mn": 1.64, "F": -0.88}, "mean_basin_volumes_Å3": {"K": 17.4, "Mg": 4.5, "Mn": 9.3, "F": 14.2}}, "structure": {"cell": {"a": 8.07}, "sites": [["K", "8c", 0.25, 0.25, 0.25], ["Mg", "6b", 0, 0.5, 0.5], ["Mn", "2a", 0, 0, 0], ["F", "12d", 0.25, 0, 0.5], ["F", "12e", 0.2585, 0, 0]], "relaxed_in": "r²SCAN+U (U = 1.7 eV on Mn)", "starting_structure": "a calculated one from the Alexandria database"}, "ground_state": {"method": "r²SCAN+U", "program": "our DFT code", "energy_above_hull_meV_per_atom": 3, "magnetic_order": "ferromagnetic", "kind_of_order_is_decided_in_this_method": false}, "notes_on_the_results": {"notes": ["The remaining notes are on the crystal's structure and ground state.", "The magnetic order is undecided, since the lowest states are too close to rank with confidence.", "The gap depends on the order: in r²SCAN+U and on the same k-points, another state, with opposed spins and no net moment, has a gap that is 0.13 eV wider."]}, "run_times": {"this_property": ["Our DFT code, r²SCAN+U single point with Bader charges (20 atoms, 6×6×6 k-mesh, spin-polarised): 38 s on 4 vCPUs (AMD EPYC)."]}}